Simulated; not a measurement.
{"formula": "NiB12H12", "space_group": "C2/c", "property": "relaxed structure and formation energy", "method": {"name": "r²SCAN+rVV10", "program": "dft", "known_error": "On molecular and organic crystals with hydrogen in our tests, none with a Hubbard U, it put 14 formation energies 0.1 eV per atom below their measured enthalpies, and made volumes 5% too small, on average. Its competing phases and elements may have used any of our builds. Put on one zero, their energies agreed within 0.13 meV per atom in nine of ten, but about one magnetic run in fifty ended in another state."}, "notes": ["The hull is built from a list of measured and predicted phases of these elements, in the same method. Most of those were relaxed by a learned potential and then loosely by DFT, which in a few left the potential's cell as it was.", "In our tests the cohesive energies of 22 transition metals missed by 0.4 eV per atom on average, and a compound carries its elements' errors in proportion.", "The formation energy leaves out zero-point energy, which matters with so much hydrogen.", "A label such as B1 counts that element's sites, in the structure's order.", "Our list of phases has no other structure of this formula, so none was compared.", "Without a U, the gap in r²SCAN+rVV10 of a compound with moments on an open d shell can be several times too narrow.", "r²SCAN+rVV10 can choose the wrong magnetic order, or give one to a crystal that really has none."], "caution": "Some of these results are doubtful; see the notes after them.", "values": {"formation_energy_eV_per_atom": -0.134, "energy_above_hull_meV_per_atom": 0, "cohesive_energy_eV_per_atom": 4.48, "band_gap_eV": 1.76, "gap_is_direct": false, "least_direct_gap_eV": 1.89, "density_g_per_cm3": 1.44, "volume_Å3_per_atom": 9.24, "magnetic_order": "ferromagnetic", "kind_of_order_is_decided_in_this_method": false, "net_moment_μB_per_formula_unit": 2.0, "dimensions_of_bonding": 1, "is_polar": false, "nearest_neighbours_Å": {"B–H": 1.18, "Ni–H": 1.91}, "neighbours": {"Ni": "6 H (4 at 1.91 and 2 at 1.92 Å) [NiH₆ octahedron, angles 81 to 99°]", "B1, B2, B3, B4, B5 and B6": "1 H at 1.18 to 1.23 Å and 5 B at 1.74 to 1.82 Å", "H1, H2 and H3": "1 B at 1.18 to 1.19 Å", "H4, H5 and H6": "1 B at 1.23 Å and 1 Ni at 1.91 to 1.92 Å"}, "lowest_mixture_of_other_formulas": [{"formula": "B14H16", "space_group": "C2/c", "share_of_atoms": 0.9, "formation_energy_eV_per_atom": -0.097, "structure_is_by_analogy": true}, {"formula": "Ni4B3", "space_group": "Pnma", "share_of_atoms": 0.07, "formation_energy_eV_per_atom": -0.292, "structure_is_from": "the Materials Project"}, {"formula": "B", "share_of_atoms": 0.03}], "energy_above_that_mixture_meV_per_atom": -27}, "structure": {"cell": {"a": 6.527, "b": 12.419, "c": 11.524, "beta": 98.49}, "sites": [["Ni", "4e", 0, 0.169, 0.25], ["B", "8f", 0.01, 0.3308, 0.6011], ["B", "8f", 0.0677, 0.4495, 0.8247], ["B", "8f", 0.0674, 0.2121, 0.8247], ["B", "8f", 0.1861, 0.2595, 0.7056], ["B", "8f", 0.1858, 0.4021, 0.7053], ["B", "8f", 0.2207, 0.3309, 0.8399], ["H", "8f", 0.0231, 0.3313, 0.4997], ["H", "8f", 0.1207, 0.4702, 0.3763], ["H", "8f", 0.1195, 0.1315, 0.8761], ["H", "8f", 0.1043, 0.1686, 0.103], ["H", "8f", 0.1611, 0.0525, 0.3232], ["H", "8f", 0.1609, 0.2859, 0.3228]], "relaxed_in": "r²SCAN+rVV10", "before_relaxation": {"source": "a guess, made by putting other elements into another crystal's structure, and relaxing or resizing it with learned potentials", "space_group": "C2/c", "cell": {"a": 6.55, "b": 12.783, "c": 11.892, "beta": 97.03}, "sites": [["Ni", "4e", 0, 0.1635, 0.25], ["B", "8f", 0.0293, 0.3354, 0.6071], ["B", "8f", 0.0585, 0.4519, 0.8247], ["B", "8f", 0.0586, 0.2187, 0.8247], ["B", "8f", 0.1884, 0.2662, 0.713], ["B", "8f", 0.1875, 0.405, 0.713], ["B", "8f", 0.2097, 0.3357, 0.8443], ["H", "8f", 0.0633, 0.3361, 0.5116], ["H", "8f", 0.1032, 0.4685, 0.3738], ["H", "8f", 0.1042, 0.1403, 0.8743], ["H", "8f", 0.1235, 0.1632, 0.0967], ["H", "8f", 0.1563, 0.05, 0.3119], ["H", "8f", 0.1563, 0.2784, 0.3123]]}}, "notes_on_the_results": {"notes": ["DFT reaches this structure both by itself and after a learned potential has taken the relaxation's first steps. No distortion of lower symmetry was looked for, except any that an order of spins or orbitals brings, so the crystal may be unstable against one.", "The lowest orders that were compared lie within 1 meV per magnetic atom of each other, so in this method the crystal would order only below about 10 K, if at all, unless other pairs of spins couple more strongly.", "In a separate calculation of its elastic constants at 0 K, a strain lowered the structure's energy, so it came out mechanically unstable. These values are for it undistorted.", "The strongest bonds, judged by their lengths, form chains, and the shortest contact between those is H–H at 2.38 Å. Between atoms other than H it is B–B at 3.87 Å.", "The formation energy is relative to ferromagnetic fcc Ni, α-rhombohedral B and H₂ molecules.", "The relaxed crystal is itself among the listed phases, one built by analogy with a form of CaB₁₂H₁₂.", "The magnetic order is undecided, since the lowest states are too close to rank with confidence.", "The band gap is indirect, from a point near k = (0.17, 0.08, −0.06) to the zone-boundary point k = (0.5, 0.5, −0.5). Both edges of the gap belong to the minority spin. The least direct gap within one spin lies at a point near k = (0.27, 0, 0). Here k is in the reciprocal axes of the conventional cell."]}, "run_times": {"relaxation_and_ground_state": ["The learned potential PET-OMat, first guess at the structure, which DFT may not use (50 atoms): 21 s on 4 vCPUs (AMD EPYC).", "r²SCAN+rVV10 single point, 16 runs: from 6 s (50 atoms, 18 k-points, spin-polarised, light settings) to 15 s (100 atoms, 12 k-points, spin-polarised, light settings) on 16 vCPUs (AMD EPYC), summing to 2.8 min.", "r²SCAN+rVV10 relaxation, 5 runs (50 atoms, spin-polarised): from 13 s (12 k-points, 5 steps) to 54 s (96 k-points, 2 steps) on 16 vCPUs (AMD EPYC), summing to 2.2 min.", "r²SCAN+rVV10 single point with band energies, 2 runs (50 atoms, 96 k-points, spin-polarised): 26 s (bands at 34 k-points) and 34 s (bands at 68 k-points) on 16 vCPUs (AMD EPYC).", "Together these used 97 vCPU-minutes."]}}